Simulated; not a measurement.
{"formula": "CaNi4P3", "space_group": "P4/mmm", "property": "Bader charges", "method": {"name": "r²SCAN, with Bader's analysis of the density", "program": "our DFT code", "known_error": "In our tests on over 100 crystals, our DFT code's and VASP's mean charges of an element differed by 0.01 e in the median, and by about 0.3 e at most, in perchlorates, where our DFT code's match a calculation with all the electrons."}, "notes": ["Sites are numbered by element in the order of the structure's list, and are given only where an element's atoms differ by 0.05 e or more.", "A Bader charge is not an oxidation state: in a salt it's usually smaller, and in an alloy it also counts how the atoms share the space.", "Our own script averages the atoms' charges, and gives any maximum of the density on a bond between two like atoms of a non-metal or metalloid to those atoms.", "Electrons between the atoms, as in an electride, count as an atom's unless the density has a maximum there."], "structure": {"cell": {"a": 3.822, "c": 7.208}, "sites": [["Ca", "1a", 0, 0, 0], ["Ni", "4i", 0, 0.5, 0.3244], ["P", "1b", 0, 0, 0.5], ["P", "2h", 0.5, 0.5, 0.1614]], "relaxed_in": "r²SCAN", "starting_structure": "a calculated one from the Alexandria database"}, "values": {"mean_charges_e": {"Ca": 1.36, "Ni": 0.12, "P": -0.61}, "charges_of_unlike_sites_e": {"P1": -0.46, "P2": -0.69}, "mean_basin_volumes_Å3": {"Ca": 11.6, "Ni": 11.4, "P": 16.0}}, "ground_state": {"method": "r²SCAN", "program": "our DFT code", "energy_above_hull_meV_per_atom": 26, "magnetic_order": "none"}, "run_times": {"this_property": ["Our DFT code, r²SCAN single point with Bader charges (8 atoms, 810 k-points): 18 s on 4 vCPUs (AMD EPYC)."]}}